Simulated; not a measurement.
{"formula": "Dy2O3", "space_group": "P-3m1", "property": "surface energy and band edges", "of": {"face": "(1 0 -1 1)", "termination": "half a plane of O, with Dy at 1.16 Å beneath it as cut"}, "method": {"name": "r²SCAN on a slab, with HSE06 for the band edges that are marked so", "program": "our DFT code", "known_error": "In our tests on ten faces, ionisation energies were on average 0.4 eV off in HSE06 and 0.8 in r²SCAN, and up to 1.1 and 1.7 too low (MgO), and seven faces' affinities 0.3 and 0.4 eV off on average, and up to 0.9 and 1.2; the surface energy is untested."}, "notes": ["The band edges are the crystal's own, and leave out the face's states in the gap.", "The cut leaves half of one plane on each side, and a face that ends in a whole plane can have very different values.", "The cut breaks 28.9 Dy–O (2.20 to 2.56 Å) bonds per nm², for the two new faces together.", "The band edges leave out the 4f levels of Dy, which may really lie in the gap and set the ionisation energy or the affinity.", "The slab is bare and stoichiometric. A learned potential (PET-OMat) chose its cut and starting positions, from which r²SCAN relaxed it, with its middle held. A reconstruction may have been missed.", "The remaining notes are on the crystal's structure and ground state.", "Dy is calculated as trivalent, with its 4f electrons held in the core, so their moment and levels are left out. Its PAW file is pslibrary's, regenerated with an added f projector that was set by agreement with VASP.", "The gap in r²SCAN is usually too narrow, but the 4f levels that are left out, above all Pr's and Tb's, can really lie inside a wide gap, and make the real one narrower still."], "caution": "Some of these results are doubtful; see the notes after them.", "structure": {"cell": {"a": 3.656, "c": 5.808}, "sites": [["Dy", "2d", "1/3", "2/3", 0.2491], ["O", "1a", 0, 0, 0], ["O", "2d", "1/3", "2/3", 0.6459]], "relaxed_in": "r²SCAN", "starting_structure": "a calculated one from the Open Quantum Materials Database", "slab": {"atoms": 80, "thickness_A": 22.2, "surface_cell": {"a": 3.66, "b": 13.23, "gamma": 90.0}}}, "values": {"surface_energy_J_per_m2": 1.32, "ionisation_energy_eV": 6.23, "electron_affinity_eV": 1.52, "ionisation_energy_hse06_eV": 6.89, "electron_affinity_hse06_eV": 1.14, "gap_at_face_eV": 4.03, "filled_surface_states_above_valence_top_eV": 0.2, "empty_surface_states_below_conduction_bottom_eV": 0.48, "tensile_surface_stress_averaged_over_directions_N_per_m": 2.1, "outer_atoms_move_out_from_slab_middle_A": {"O": -0.54}}, "ground_state": {"method": "r²SCAN", "program": "our DFT code", "energy_above_hull_meV_per_atom": 44, "magnetic_order_without_4f_moments": "none"}, "notes_on_the_results": {"notes": ["Relaxing forms new Dy–O bonds of 2.21 Å in place of severed ones.", "It moves O atoms by up to 1.8 Å, so the values are of a face that has rearranged, and may no longer end as it was cut.", "The remaining notes are on the crystal's structure and ground state.", "The crystal lies 44 meV per atom above another structure of this formula, one from the Materials Project in space group Ia-3."]}, "run_times": {"this_property": ["The learned potential PET-OMat, first guess at the structure, which DFT may not use (5 atoms): 8 s on 4 vCPUs (AMD EPYC).", "The learned potential PET-OMat, screening and relaxations of candidate slabs, 3 runs (at most 128 atoms): from 27 s (1 face) to 2.3 min (12 faces) on 16 vCPUs (Intel Xeon), summing to 4.8 min.", "Our DFT code, r²SCAN relaxation in a fixed cell, 3 runs (cell with vacuum): from 7 s (20 atoms, 25 k-points, 2 steps) to 37 s (30 atoms, 15 k-points, 5 steps) on 4 vCPUs (Intel Xeon 6975P-C), summing to 54 s.", "Our DFT code, r²SCAN relaxation in a fixed cell, 3 runs (cell with vacuum): from 18 s (40 atoms, 15 k-points, 4 steps) to 57 s (80 atoms, 10 k-points, 6 steps) on 16 vCPUs (AMD EPYC), summing to 1.8 min.", "Our DFT code, r²SCAN single point, 8 runs: from 3 s (5 atoms, 180 k-points) to 75 s (30 atoms, 18 k-points, cell with vacuum) on 4 vCPUs, summing to 2.6 min.", "Our DFT code, r²SCAN single point, 4 runs (cell with vacuum): from 15 s (60 atoms, 4 k-points) to 38 s (80 atoms, 12 k-points) on 16 vCPUs (AMD EPYC), summing to 99 s.", "Our DFT code, r²SCAN single point with band energies, 3 runs: from 3 s (5 atoms, 144 k-points, bands at 1 k-point) to 17 s (20 atoms, 36 k-points, bands at 16 k-points, cell with vacuum) on 4 vCPUs (AMD EPYC), summing to 25 s.", "Our DFT code, r²SCAN single point with band energies, 2 runs (cell with vacuum): 27 s (40 atoms, 18 k-points, bands at 32 k-points) and 63 s (80 atoms, 12 k-points, bands at 26 k-points) on 16 vCPUs (AMD EPYC).", "Our DFT code, HSE06 single point with band energies (5 atoms, 100 k-points, bands at 3 k-points): 18 s on 16 vCPUs (AMD EPYC).", "Our DFT code, HSE06 single point, 3 runs (cell with vacuum): from 23 s (15 atoms, 16 k-points) to 18 min (60 atoms, 4 k-points) on 16 vCPUs (AMD EPYC), summing to 22 min.", "Together these used 8.9 vCPU-hours.", "These runs were for 3 cuts of its faces together."]}}